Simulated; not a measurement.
{"formula": "MgB2", "space_group": "P6/mmm", "property": "the formation energy and the cohesive energy", "method": {"name": "the RPA on formation and cohesion, starting from the crystal as relaxed in r²SCAN", "program": "VASP 6.6.1", "as_run": ["VASP calculated the energy by the RPA, with exact exchange, on r²SCAN's orbitals, for the structure that r²SCAN relaxed, and moved no atom."], "by_quantity": ["formation energy, cohesive energy: RPA"], "in_general": "Exact exchange plus correlation in the random-phase approximation (RPA), on r²SCAN's orbitals, for the relaxed crystal, its elements and most free atoms, without vibrations. It takes metals and magnets. In our tests it missed 41 measured formation enthalpies by 0.05 eV per atom on average, and r²SCAN by 0.07. Twelve light insulators' cohesive energies were 0.1 to 0.4 eV per atom below the measurements in Goldzak et al. (2022). VASP gives the exchange and correlation energies. In a second check, our DFT code repeats them for the crystal and most elements, but no free atom. Our own scripts combine and extrapolate runs with several cutoffs, k-meshes, boxes and frozen cores.", "caveats": ["The error is judged from the changes with the k-mesh and from tests against a second program. The cohesive energy's error also has an allowance for the free atoms, which is largest, and partly a guess, for an open d shell. Both errors leave out the RPA's own error.", "The RPA's orbitals, r²SCAN's and not PBEsol's, were chosen here partly because they matched measured energies and volumes slightly better, in tests that may have included this crystal."]}, "notes": ["VASP calculated the energy by the RPA, with exact exchange, on r²SCAN's orbitals, for the structure that r²SCAN relaxed, and moved no atom.", "The error is judged from the changes with the k-mesh and from tests against a second program. The cohesive energy's error also has an allowance for the free atoms, which is largest, and partly a guess, for an open d shell. Both errors leave out the RPA's own error. Between two forms of one formula the elements cancel, which usually leaves an error of 0.01 to 0.025 eV per atom. The calculations went as far as 150 k-points for MgB₂."], "values": {"formation_energy_by_the_RPA_in_eV_per_atom": -0.18, "cohesive_energy_by_the_RPA_in_eV_per_atom": 4.36}, "structure": {"cell": {"a": 3.068, "c": 3.514}, "sites": [["Mg", "1a", 0, 0, 0], ["B", "2d", "1/3", "2/3", 0.5]], "relaxed_in": "r²SCAN", "starting_structure": "a measured one from the Crystallography Open Database"}, "notes_on_the_results": {"notes": ["Formation energy by the RPA: −0.18 ± 0.03 eV per atom, from hcp Mg (space group P6_3/mmc) and α-rhombohedral B (space group R-3m), whose energies were found beforehand. Solid Mg and B are as r²SCAN+rVV10 relaxed them.", "r²SCAN itself gives a formation energy of −0.182 eV per atom.", "Cohesive energy by the RPA: 4.36 ± 0.05 eV per atom, from free atoms, without zero-point motion. For comparison, it gives 1.37 for hcp Mg and 5.59 for α-rhombohedral B, in eV per atom.", "r²SCAN itself gives a cohesive energy of 4.88 eV per atom."], "on_the_method": {"uncertainty_of_the_calculation": {"formation energy": "0.03 eV per atom", "cohesive energy": "0.05 eV per atom"}}}, "run_times": {"this_calculation": ["Choice of k-meshes: 1 s on 4 vCPUs (AMD EPYC).", "VASP, r²SCAN ground state (3 atoms, 18×18×18 k-mesh): 45 s on 16 vCPUs (AMD EPYC).", "VASP, RPA@r²SCAN total energy with its ground state (3 atoms, 3×3×3 k-mesh, 540 eV cutoff, all bands, 360 eV response cutoff): 61 s on 16 vCPUs (Intel Xeon).", "VASP, RPA@r²SCAN total energy at reduced cutoffs with its ground state, 3 runs (3 atoms, 400 eV cutoff, bands to 220 eV, 150 eV response cutoff): from 20 s (3×3×3 k-mesh) to 70 s (150 k-points) on 16 vCPUs (AMD EPYC), summing to 2.0 min.", "Together these used 61 vCPU-minutes."]}}